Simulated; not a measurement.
{"formula": "Np2Mo3Si4", "space_group": "P2_1/c", "property": "relaxed structure and formation energy", "method": {"name": "r²SCAN", "program": "dft", "known_error": "On compounds of Pa to Cm in our tests, with or without rVV10, it missed over 50 measured formation enthalpies by 0.07 to 0.08 eV per atom and 147 volumes by 2.2% on average. Its competing phases and elements may have used any of our builds."}, "notes": ["A learned potential took the relaxation's first steps, and DFT finished it. No distortion of lower symmetry was looked for, except any that an order of spins or orbitals brings, so the crystal may be unstable against one.", "In our tests the cohesive energies of 22 transition metals missed by 0.4 eV per atom on average, and a compound carries its elements' errors in proportion.", "In our tests the cohesive energies of Th to Cm missed by up to 1 eV per atom.", "The states at the Fermi level are averaged over about 0.1 eV.", "A label such as Mo1 counts that element's sites, in the structure's order.", "Our list of phases has no other structure of this formula, so none was compared.", "A partly filled 5f shell has several states in r²SCAN, and a calculation can end in one that is up to 0.1 eV per atom above the lowest, with another gap and another ranking of the magnetic orders. In our tests, r²SCAN's volumes for metals with moments on uranium, plutonium or americium ran from 6% too small to 15% too large.", "The moments on neptunium are the spins alone, without the orbital moment, which opposes the spin and is usually as large or larger. The real moments on neptunium, and their order, may be quite different, and in many such metals they vanish.", "Neptunium has no stable isotope, so this crystal is radioactive.", "DFT can miss strong correlation in the 5f bands of neptunium, so the real states at the Fermi level may be quite different.", "r²SCAN can give a metal moments that are too large, or that the real one lacks, and can choose the wrong order."], "values": {"formation_energy_eV_per_atom": -0.556, "energy_above_hull_meV_per_atom": 0, "cohesive_energy_eV_per_atom": 5.48, "band_gap_eV": 0.0, "states_at_fermi_level_per_eV_per_atom": 0.55, "unenhanced_sommerfeld_coefficient_mJ_per_K2_per_mol_of_atoms": 1.3, "density_g_per_cm3": 9.49, "volume_Å3_per_atom": 16.99, "magnetic_order": "ferrimagnetic", "kind_of_order_is_decided_in_this_method": true, "net_moment_μB_per_formula_unit": 6.86, "formation_energy_with_spin_orbit_eV_per_atom": -0.552, "band_gap_with_spin_orbit_eV": 0.0, "states_at_fermi_level_with_spin_orbit_per_eV_per_atom": 0.55, "dimensions_of_bonding": 3, "is_polar": false, "nearest_neighbours_Å": {"Si–Si": 2.5, "Mo–Si": 2.54, "Np–Si": 2.84}, "neighbours": {"Np": "7 Si at 2.84 to 3.05 Å, 4 Mo (1 at 3.22, 2 at 3.26 and 1 at 3.29 Å) and 3 Np (1 at 3.32 and 2 at 3.60 Å)", "Mo1": "6 Si (2 at 2.66, 2 at 2.68 and 2 at 2.70 Å), 4 Mo (2 at 3.03 and 2 at 3.04 Å) and 4 Np (2 at 3.26 and 2 at 3.29 Å)", "Mo2": "6 Si at 2.54 to 2.66 Å, 2 Mo at 3.03 and 3.04 Å and 2 Np at 3.22 and 3.26 Å", "Si1": "5 Mo at 2.55 to 2.70 Å, 1 Si at 2.56 Å and 3 Np (1 at 2.84, 1 at 2.89 and 1 at 2.90 Å)", "Si2": "1 Si at 2.50 Å, 4 Mo at 2.54 to 2.68 Å and 4 Np at 2.84 to 3.05 Å"}, "lowest_mixture_of_other_formulas": [{"formula": "Mo5Si3", "space_group": "I4/mcm", "share_of_atoms": 0.508, "formation_energy_eV_per_atom": -0.399, "structure_is_from": "the Materials Project"}, {"formula": "NpSi", "space_group": "Pnma", "share_of_atoms": 0.444, "formation_energy_eV_per_atom": -0.624}, {"formula": "MoSi2", "space_group": "I4/mmm", "share_of_atoms": 0.048, "formation_energy_eV_per_atom": -0.471, "structure_is_from": "the Materials Project"}], "energy_above_that_mixture_meV_per_atom": -53}, "structure": {"cell": {"a": 6.901, "b": 6.919, "c": 6.794, "beta": 109.46}, "sites": [["Np", "4e", 0.3139, 0.1637, 0.4404], ["Mo", "2a", 0, 0, 0], ["Mo", "4e", 0.2506, 0.6671, 0.2472], ["Si", "4e", 0.0015, 0.6324, 0.8686], ["Si", "4e", 0.4082, 0.5447, 0.6241]], "relaxed_in": "r²SCAN", "before_relaxation": {"source": "a calculated one from the Materials Project", "space_group": "P2_1/c", "cell": {"a": 6.9, "b": 6.912, "c": 6.788, "beta": 109.5}, "sites": [["Np", "4e", 0.3138, 0.1638, 0.4402], ["Mo", "2a", 0, 0, 0], ["Mo", "4e", 0.2506, 0.6672, 0.2472], ["Si", "4e", 0.0014, 0.6322, 0.8686], ["Si", "4e", 0.4089, 0.5445, 0.6245]]}}, "notes_on_the_results": {"notes": ["The values with spin–orbit coupling rest on a further run, with no atom moved and the spins started along c. All the others leave it out. With Pa to Cm we haven't tested the coupling's effect on the formation energy, which can differ much between functionals. The coupling's change in the states at the Fermi level is only rough, above all near a band's edge, since its tetrahedra aren't corrected for the bands' curvature.", "The hull is built from a list of measured and predicted phases of these elements, in the same method. Most of those were relaxed by a learned potential and then loosely by DFT, which in a few left the potential's cell as it was. Where a further search of such a phase's structure and magnetic order ended lower and lowers the hull, that result counts.", "The formation energy is relative to α-Np, bcc Mo and diamond Si.", "The relaxed crystal is itself among the listed phases, one from the Materials Project, and the Materials Project or the COD lists a sample in its space group."]}, "run_times": {"relaxation_and_ground_state": ["The learned potential PET-OMat, first guess at the structure, which DFT may not use (18 atoms): 6 s on 4 vCPUs (Intel Xeon).", "r²SCAN single point (18 atoms, 36 k-points, spin-polarised): 2.3 min on 4 vCPUs (AMD EPYC).", "r²SCAN single point, 22 runs (spin-polarised): from 1.9 min (18 atoms, 144 k-points, light settings) to 26 min (36 atoms, 168 k-points) on 16 vCPUs (AMD EPYC), summing to 1.9 h.", "r²SCAN relaxation (18 atoms, 150 k-points, spin-polarised, 7 steps): 9.4 min on 16 vCPUs (AMD EPYC).", "r²SCAN relaxation (36 atoms, 75 k-points, spin-polarised, 6 steps): 65 min on 32 vCPUs (AMD EPYC).", "r²SCAN relaxation, with its SCF unconverged (36 atoms, 75 k-points, spin-polarised): 13 min on 16 vCPUs (AMD EPYC).", "r²SCAN single point with band energies (18 atoms, 336 k-points, bands at 234 k-points, spin-polarised): 5.9 min on 16 vCPUs (AMD EPYC).", "r²SCAN single point with density of states (18 atoms, 72 k-points, 576-point k-mesh for the density of states, spin-polarised): 2.0 min on 16 vCPUs (AMD EPYC).", "r²SCAN+SOC single point with density of states (18 atoms, 72 k-points, 576-point k-mesh for the density of states): 28 min on 16 vCPUs (AMD EPYC).", "Together these used 80 vCPU-hours."]}}